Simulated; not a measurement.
{"formula": "LaGaV2O8", "space_group": "P-3m1", "property": "band gap under pressure", "method": {"name": "r²SCAN, from cells of slightly less and more volume with the shape and atoms relaxed, at 0 K", "program": "dft", "known_error": "In our tests of r²SCAN on nine mostly stiff crystals without moments, the gap's dE/d ln V was on average 1.0 eV from the measured one and its dE/dP 7 meV per GPa, though a soft crystal's error per GPa can be many times that."}, "notes": ["The remaining notes are on the crystal's structure and ground state.", "In our tests on thirteen oxides of pentavalent V, the gap in r²SCAN was from 13% narrower than the measured one to 30% wider, and more often wider."], "values": {"gap_slope_with_pressure_meV_per_GPa": 21.7, "gap_slope_with_log_volume_eV": -2.47, "least_direct_gap_slope_with_log_volume_eV": -2.23, "hydrostatic_bulk_modulus_GPa": 114}, "structure": {"cell": {"a": 5.452, "c": 6.572}, "sites": [["La", "1a", 0, 0, 0], ["Ga", "1b", 0, 0, 0.5], ["V", "2d", "1/3", "2/3", 0.2375], ["O", "2d", "1/3", "2/3", 0.9859], ["O", "6i", 0.1583, 0.8417, 0.3096]], "relaxed_in": "r²SCAN", "starting_structure": "a calculated one from the Alexandria database"}, "ground_state": {"method": "r²SCAN", "program": "dft", "energy_above_hull_meV_per_atom": 52, "band_gap_eV": 3.69, "magnetic_order": "none"}, "notes_on_the_results": {"notes": ["With 2% less and more volume (steps of 0.02 in ln V), and the shape and atoms relaxed, the pressure changes by +2.37 and −2.19 GPa, which is a bulk modulus of 114 GPa. Each 1% of volume changes a by 0.30% and c by 0.39%.", "The r²SCAN gap changes by +49 meV when squeezed and by −50 meV when stretched, so dE/d ln V is −2.47 eV and dE/dP is 21.7 meV per GPa.", "The least direct gap changes by +44 meV when squeezed and by −45 meV when stretched, so its dE/d ln V is −2.23 eV and its dE/dP is 19.6 meV per GPa."]}, "run_times": {"this_property": ["r²SCAN relaxation in a fixed cell, 5 runs (12 atoms, 288 k-points): from 6 s (1 step) to 12 s (4 steps) on 16 vCPUs (AMD EPYC), summing to 45 s.", "r²SCAN single point with band energies, 3 runs (12 atoms, 72 k-points, bands at 44 k-points): 9 to 10 s each on 4 vCPUs (AMD EPYC), summing to 29 s.", "Together these used 14 vCPU-minutes."]}}